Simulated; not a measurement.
{"formula": "SrLaZnRuO6", "space_group": "Pc", "property": "dielectric response", "method": {"name": "r²SCAN finite displacements for the vibrations and the Born charges, by forces and Berry phases, and HSE06 perturbation theory for the electronic permittivity, at 0 K, in its magnetic order", "program": "dft", "known_error": "In our tests of this method on magnetic insulators in which HSE06 gave a value, most of them with a U, the electronic permittivity was typically 5% from the measured one (12 crystals, whose mean errors reached 10%), and the static one typically 7% (15, many measured at room temperature, whose mean errors reached 21%), but no tested crystal had a moment on a 4d or 5d metal."}, "notes": ["Perturbation theory here doesn't take r²SCAN with spin, so the electronic permittivity is HSE06's, on the same structure.", "The indices and the reflectance, at normal incidence, hold well below the gap and above the vibrations, and the polarisability is by Clausius and Mossotti's relation. A single permittivity is a mean over directions, and the single index and the reflectance follow from the mean electronic permittivity. The principal indices are listed lowest first, and the birefringence is their spread.", "Tensors have x along a and y in the plane of a and b, and a Born tensor is that of the atom at its site's listed position, with a row for each direction of the field. An element's sites are numbered in the structure's order.", "The listed frequencies are harmonic, at Γ and transverse, with each degenerate set given once. Stability away from Γ wasn't calculated.", "The static permittivity is for a cell that keeps its shape, so it leaves out any part from a piezoelectric strain.", "The remaining notes are on the crystal's structure and ground state.", "r²SCAN can choose the wrong magnetic order, or give one to a crystal that really has none."], "caution": "Some of these results are doubtful; see the notes after them.", "structure": {"cell": {"a": 5.588, "b": 5.617, "c": 9.661, "beta": 125.26}, "sites": [["Sr", "2a", 0, 0.2193, 0], ["La", "2a", 0.4882, 0.2883, 0.5012], ["Zn", "2a", 0.7449, 0.2446, 0.2506], ["Ru", "2a", 0.2448, 0.2488, 0.75], ["O", "2a", 0.0073, 0.4623, 0.7838], ["O", "2a", 0.0833, 0.0323, 0.2892], ["O", "2a", 0.42, 0.4791, 0.2128], ["O", "2a", 0.4849, 0.0457, 0.7101], ["O", "2a", 0.5497, 0.2673, 0.9919], ["O", "2a", 0.9237, 0.2389, 0.5072]], "relaxed_in": "r²SCAN", "starting_structure": "a calculated one from the Materials Project"}, "values": {"static_permittivity": 25.6, "electronic_permittivity": 5.31, "ionic_permittivity": 20.3, "refractive_index": 2.31, "principal_refractive_indices": [2.292, 2.307, 2.316], "birefringence": 0.024, "reflectance_below_the_gap": 0.156, "electronic_polarisability_Å3_per_formula_unit": 17.4, "static_permittivity_tensor": [[24.6, 0, -0.6], [0, 27.0, 0], [-0.6, 0, 25.2]], "electronic_permittivity_tensor": [[5.34, 0, -0.05], [0, 5.32, 0], [-0.05, 0, 5.28]], "born_charges_e": [{"site": "Sr", "mean": 2.52, "tensor": [[2.57, 0.14, -0.09], [0.12, 2.51, -0.06], [0.08, -0.14, 2.47]]}, {"site": "La", "mean": 4.33, "tensor": [[4.48, 0.31, -0.37], [0.36, 4.27, -0.05], [0.22, -0.4, 4.25]]}, {"site": "Zn", "mean": 3.22, "tensor": [[3.21, 0.24, 0.36], [-0.22, 3.24, -0.01], [-0.32, -0.06, 3.21]]}, {"site": "Ru", "mean": 5.79, "tensor": [[5.82, 0.1, -0.1], [0.14, 5.73, 0.13], [-0.08, -0.03, 5.81]]}, {"site": "O1", "mean": -2.6, "tensor": [[-3.14, 0.97, 0.02], [0.93, -2.69, -0.42], [0.04, -0.29, -1.97]]}, {"site": "O2", "mean": -2.69, "tensor": [[-2.46, 0.93, 0.14], [0.92, -3.61, -0.76], [0.1, -0.63, -2.01]]}, {"site": "O3", "mean": -2.62, "tensor": [[-2.73, 0.96, 0.47], [0.98, -3.12, -0.19], [0.49, -0.09, -2.0]]}, {"site": "O4", "mean": -2.65, "tensor": [[-3.36, 0.8, 0.54], [0.94, -2.57, -0.07], [0.61, 0.06, -2.02]]}, {"site": "O5", "mean": -2.61, "tensor": [[-1.79, 0.04, -0.35], [0.12, -2.14, -0.22], [-0.4, -0.32, -3.91]]}, {"site": "O6", "mean": -2.68, "tensor": [[-2.61, 0.11, -0.62], [0.14, -1.62, -0.11], [-0.73, -0.06, -3.83]]}], "infrared_active_frequencies_cm-1": [86, 86, 98, 110, 118, 126, 133, 135, 137, 140, 145, 148, 155, 158, 158, 164, 172, 179, 190, 194, 199, 210, 214, 218, 231, 267, 269, 280, 283, 285, 296, 324, 328, 335, 341, 358, 360, 368, 391, 392, 393, 402, 409, 422, 455, 502, 508, 511, 542, 546, 559, 559, 565, 584, 646, 681, 711], "permittivity_that_each_adds": [0.05, 0.03, 0.03, 0.15, 0.35, 0.57, 0.1, 1.01, 0.29, 0.38, 0.43, 0.0, 0.77, 0.53, 0.24, 0.0, 0.11, 0.05, 3.23, 3.19, 2.88, 0.29, 0.0, 0.09, 0.04, 0.03, 0.01, 0.01, 0.01, 0.02, 0.03, 0.01, 0.05, 0.46, 0.92, 0.0, 0.8, 1.25, 0.06, 0.04, 0.02, 0.01, 0.0, 0.04, 0.0, 0.01, 0.0, 0.0, 0.01, 0.63, 0.01, 0.58, 0.49, 0.0, 0.0, 0.0, 0.0], "other_optical_frequencies_cm-1": [], "highest_polar_longitudinal_frequency_cm-1": 714}, "ground_state": {"method": "r²SCAN", "program": "dft", "energy_above_hull_meV_per_atom": 0, "magnetic_order": "antiferromagnetic"}, "notes_on_the_results": {"notes": ["Of the 20.3 that the ions add to the mean permittivity, 3.23 comes from the vibration at 190 cm⁻¹ (kinetic energy 52% Zn, 32% O and 13% Ru), 3.19 from that at 194 cm⁻¹ (52% Zn, 34% O and 11% Ru) and 2.88 from that at 199 cm⁻¹ (65% Zn and 25% O). The lowest vibration that adds 0.1 or more is at 110 cm⁻¹ (69% Sr and 10% La), and adds 0.15. The polar vibrations' mean frequency, weighted by what each adds and taken over inverse squares, is 191 cm⁻¹.", "The lowest optical vibration's kinetic energy is 72% La, 13% Sr and 12% O, and the highest one's 100% O.", "Where the gap without exact exchange is narrow or closed, as it is here, HSE06's electronic permittivity can be far off.", "For comparison, the crystal was relaxed again and calculated wholly in PBEsol, with a U of 3.5 eV on Ru. Its volume there is 1.4% smaller. Its gap on the k-mesh is then 1.49 eV. That gives a mean electronic permittivity of 6.77 and a static one of 26.3, with the lowest vibration at 84 cm⁻¹. That relaxation, and any run in PBEsol with phonons or Berry phases, count in this record's times, but not in its values.", "The remaining notes are on the crystal's structure and ground state.", "Without a U, the gap in r²SCAN of a compound with moments on an open d shell can be several times too narrow.", "The ground state leaves out spin–orbit coupling, which is strong on Ru, and can change or remove the moments, and with them the order and any gap."]}, "run_times": {"this_property": ["r²SCAN finite-difference Γ-point phonons with their ground state (40 atoms, 32 k-points, spin-polarised): 20 min on 16 vCPUs (AMD EPYC).", "r²SCAN single point with Berry-phase polarisation, 61 runs (40 atoms, 48 k-points, spin-polarised): 30 to 78 s each on 16 vCPUs, summing to 59 min.", "HSE06 single point (40 atoms, 12 k-points, spin-polarised): 66 s on 16 vCPUs (AMD EPYC).", "HSE06 DFPT permittivity and Born charges with their ground state (40 atoms, 12 k-points, further k-points of its own for the field's response, spin-polarised): 15 min on 32 vCPUs (AMD EPYC).", "PBEsol+U single point, 2 runs (40 atoms, spin-polarised): 37 s (16 k-points) and 70 s (75 k-points) on 4 vCPUs.", "PBEsol+U relaxation (40 atoms, 16 k-points, spin-polarised, 5 steps): 71 s on 4 vCPUs (Intel Xeon 6975P-C).", "PBEsol+U single point with band energies, 2 runs (40 atoms, 75 k-points, spin-polarised): 6.4 min (bands at 69 k-points) and 9.6 min (bands at 53 k-points) on 4 vCPUs (Intel Xeon).", "PBEsol+U single point with band energies (40 atoms, 75 k-points, bands at 51 k-points, spin-polarised): 1.8 min on 16 vCPUs (AMD EPYC).", "PBEsol+U DFPT Γ-point phonons, permittivity and Born charges with their ground state (40 atoms, 32 k-points, further k-points of its own for the field's response, spin-polarised): 6.4 min on 16 vCPUs (AMD EPYC).", "Together these used 33 vCPU-hours."]}}